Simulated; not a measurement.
{"formula": "YZr2Ir3", "space_group": "P4/mmm", "property": "plasma frequency and Fermi velocity", "method": {"name": "r²SCAN", "program": "The DFT code and BoltzTraP2 26.3.1", "known_error": "In our tests on 28 metals, its plasma frequencies missed the measured ones by 13% in the median and were mostly too high, most of all in the magnets Fe and FeSn, at 1.7 and 2.6 times the measured."}, "notes": ["BoltzTraP2 interpolated the bands from 180 irreducible k-points. The sums over the Fermi surface are at 300 K, without spin–orbit coupling. The plasma frequency is Drude's, unscreened. All electrons are taken to have one mean free path λ, which isn't calculated. Correlations that make electrons heavier are left out.", "These are the figures of the magnetic order that is given, and can change much with that order."], "caution": "The crystal's structure or ground state is in some doubt; see the notes after the results.", "structure": {"cell": {"a": 3.252, "c": 10.603}, "sites": [["Y", "1a", 0, 0, 0], ["Zr", "2g", 0, 0, 0.3383], ["Ir", "1d", 0.5, 0.5, 0.5], ["Ir", "2h", 0.5, 0.5, 0.1936]], "relaxed_in": "r²SCAN", "starting_structure": "a calculated one from the Alexandria database"}, "values": {"plasma_frequency_eV": 4.62, "rms_fermi_velocity_1e5_m_per_s": 4.56, "resistivity_times_mean_free_path_1e-16_ohm_m2": 11.0, "lowest_plasma_frequency_eV": 4.28, "highest_plasma_frequency_eV": 4.79, "resistivity_times_mean_free_path_along_best_axis_1e-16_ohm_m2": 10.1, "resistivity_times_mean_free_path_along_worst_axis_1e-16_ohm_m2": 13.2}, "ground_state": {"method": "r²SCAN", "program": "dft", "energy_above_hull_meV_per_atom": 58, "magnetic_order": "antiferromagnetic", "kind_of_order_is_decided_in_this_method": false}, "notes_on_the_results": {"notes": ["The plasma frequency is 4.79 eV in the ab plane and 4.28 along c, with a root mean square of 4.62. On their own k-mesh, these sums have 0.73 states per eV and atom at the Fermi level.", "The resistivity times λ is 10.1 × 10⁻¹⁶ Ω m² in the ab plane and 13.2 along c, with a harmonic mean of 11.0.", "The remaining notes are on the crystal's structure and ground state.", "The magnetic order is undecided, since the lowest states are too close to rank with confidence. Only some starts reach its moments, and DFT often gives such a metal moments that the real one lacks, so this one's may not be real.", "The moments vanish in a run with spin–orbit coupling, so the magnetic order that is given may exist only without it."]}, "run_times": {"this_property": ["r²SCAN single point with band energies (6 atoms, 768 k-points, bands at 72 k-points, spin-polarised): 40 s on 4 vCPUs (AMD EPYC).", "r²SCAN single point with band energies, 2 runs (6 atoms, 768 k-points, spin-polarised): 18 s (bands at 180 k-points) and 26 s (bands at 320 k-points) on 16 vCPUs (AMD EPYC).", "BoltzTraP2, band interpolation and Boltzmann transport, 2 runs (6 atoms, 14 bands): 11 s (72 irreducible k-points) and 15 s (180 irreducible k-points) on 4 vCPUs (AMD EPYC).", "Together these used 16 vCPU-minutes."]}}